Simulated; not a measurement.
{"formula": "Tl3SbS4", "space_group": "P-1", "property": "band gap", "method": {"name": "HSE06, without phonons or spin–orbit coupling, but for the values that name the coupling", "program": "dft", "known_error": "In our tests on 150 semiconductors to which it gave 1 to 4 eV, HSE06 missed the measured gap by 0.3 eV on average, and was up to about 1 eV too narrow in ionic ones."}, "notes": ["HSE06's band edges were sought on its k-mesh, at points where the ground state's bands lie at or near their edges, and where its own levels pointed to a narrower gap. So a place that symmetry doesn't fix is usually taken from those bands, and is only rough.", "The change that spin–orbit coupling makes to the gap is from HSE06 made self-consistent with it.", "In our tests on 16 gaps under 4 eV, HSE06 with the coupling was 0.2 eV narrower than measured on average, and it can be 1 eV narrower in an ionic crystal.", "Coordinates of k are in the reciprocal axes of the conventional cell.", "The remaining notes are on the crystal's structure and ground state.", "A measured crystal that otherwise matches it is reported with a distortion to a lower symmetry, which the calculated one lacks."], "values": {"band_gap_eV": 1.99, "gap_type": "indirect", "valence_top_at": "near k = (0.41, −0.58, 0.01)", "conduction_bottom_at": "near k = (0.3, 0.31, −0.34)", "least_direct_gap_eV": 2.21, "least_direct_gap_at": "near k = (0.33, 0.29, −0.25)", "band_gap_with_spin_orbit_eV": 1.91, "least_direct_gap_with_spin_orbit_eV": 2.13}, "structure": {"cell": {"a": 6.261, "b": 6.353, "c": 11.623, "alpha": 94.55, "beta": 98.6, "gamma": 103.88}, "sites": [["Tl", "2i", 0.0409, 0.0566, 0.2875], ["Tl", "2i", 0.2281, 0.7766, 0.006], ["Tl", "2i", 0.291, 0.7611, 0.4867], ["Sb", "2i", 0.442, 0.4784, 0.7567], ["S", "2i", 0.1866, 0.5456, 0.2289], ["S", "2i", 0.2444, 0.3135, 0.5683], ["S", "2i", 0.2816, 0.2978, 0.9037], ["S", "2i", 0.4433, 0.8485, 0.7732]], "relaxed_in": "r²SCAN+rVV10", "starting_structure": "a measured one from the Crystallography Open Database"}, "ground_state": {"method": "r²SCAN+rVV10", "program": "dft", "energy_above_hull_meV_per_atom": 0, "band_gap_eV": 1.55, "band_gap_with_spin_orbit_eV": 1.48, "magnetic_order": "none"}, "notes_on_the_results": {"notes": ["At their nearest, the two edges' k-points lie 0.29 Å⁻¹ apart.", "The remaining notes are on the crystal's structure and ground state.", "The crystal's relaxation began in space group P1 with 16 atoms in the primitive cell, and ended within 0.03 Å of the higher symmetry of space group P-1."]}, "run_times": {"this_property": ["HSE06 single point with band energies (16 atoms, 24 k-points, bands at 8 k-points): 59 s on 32 vCPUs (AMD EPYC).", "HSE06 single point with band energies (16 atoms, 12 k-points, bands at 4 k-points): 39 s on 16 vCPUs (AMD EPYC).", "HSE06+SOC single point with band energies (16 atoms, 12 k-points, bands at 4 k-points): 3.6 min on 32 vCPUs (AMD EPYC).", "Together these used 2.6 vCPU-hours."]}}